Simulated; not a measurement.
{"formula": "LaPuNI2Br", "space_group": "C2/m", "property": "refractive index and optical absorption", "method": {"name": "r²SCAN+rVV10 by independent particles, moved to HSE06's gap, without excitons, local fields, phonons or spin–orbit coupling", "program": "dft", "known_error": "We have no test on magnets, and in our tests on 54 other crystals with direct gaps over 1.2 eV, it missed the refractive index measured below the gap by 3% on average."}, "notes": ["Spin–orbit coupling, which is left out, splits a partly filled f shell, and may change the gap and this spectrum markedly.", "The onsets share the error of HSE06's gap. We have no test on such magnets, and in our tests on four magnetic dioxides of actinides HSE06 missed the measured gap by 0.3 eV on average.", "The remaining notes are on the crystal's structure and ground state.", "A partly filled 5f shell has several states in r²SCAN, and a calculation can end in one that is up to 0.1 eV per atom above the lowest, with another gap and another ranking of the magnetic orders.", "r²SCAN puts the filled 5f levels of plutonium too high and the empty ones too low, so the real gap may be much wider than r²SCAN's, as it was by 1.5 to 2 eV in our tests of three dioxides.", "With spin–orbit coupling a gap in r²SCAN+rVV10 is usually too narrow, so it needn't be nearer the real one than the gap without.", "r²SCAN+rVV10 can choose the wrong magnetic order, or give one to a crystal that really has none."], "caution": "The crystal's structure or ground state is in some doubt; see the notes after the results.", "structure": {"cell": {"a": 17.609, "b": 4.137, "c": 11.541, "beta": 119.25}, "sites": [["La", "4i", 0.1282, 0, 0.2766], ["Pu", "4i", 0.4196, 0, 0.043], ["N", "4i", 0.4337, 0, 0.8577], ["I", "4i", 0.0601, 0, 0.7336], ["I", "4i", 0.3432, 0, 0.4781], ["Br", "4i", 0.2154, 0, 0.1047]], "relaxed_in": "r²SCAN+rVV10", "starting_structure": "a calculated one from the Open Quantum Materials Database"}, "values": {"refractive_index_at_long_wavelengths": 2.27, "electronic_permittivity": 5.15, "refractive_index_at_589_nm": 2.39, "refractive_index_at_589_nm_by_polarisation": {"along b": 2.64, "along c": 2.35, "perpendicular to the bc plane": 2.43}, "birefringence_at_long_wavelengths": 0.108, "birefringence_at_589_nm": 0.286, "abbe_number": null, "onset_of_direct_absorption_at_1_per_μm_eV": 2.03, "onset_above_band_gap_eV": 0.01, "onset_of_direct_absorption_at_10_per_μm_eV": 2.06, "direct_absorption_at_589_nm_per_μm": 12, "efficiency_of_an_ideal_solar_cell_0.5_μm_thick_by_direct_absorption_percent": 21.7}, "ground_state": {"method": "r²SCAN+rVV10", "program": "dft", "energy_above_hull_meV_per_atom": 13, "magnetic_order": "antiferromagnetic"}, "notes_on_the_results": {"notes": ["Every transition is moved up by 1.21 eV, which makes the least direct gap 2.03 eV, as in HSE06. That is also its band gap, to within 0.02 eV.", "The transition across r²SCAN+rVV10's least direct gap is weak: its Kane energy 2|p|²/m is 0.01 eV, as a mean over polarisations. Several states lie at each end, and the Kane energy is summed over those at one end. No transition at that point up to 3.0 eV higher has a mean Kane energy of 1 eV. But absorption is strong just above that gap, so the transition across the least direct gap doesn't describe the edge.", "Some polarisation reaches 1 per μm at 2.03 eV, and at 2.82 eV all of them do, a spread of 0.80 eV. The first polarisation lies along b and the last nearly perpendicular to the ab plane, 90° apart.", "Up to 9 eV, the mean ε₂, smoothed by 0.1 eV, has peaks of 1.4 at 2.1 eV, 1.3 at 2.5 eV and 6.0 at 7.3 eV.", "Light of 589 nm lies above the direct gap, so the index there is the real part of a complex one, which we haven't tested and which can change fast with the wavelength. The mean index doesn't rise from 656 nm to 486, where it is 2.49 and 2.29, so it has no Abbe number.", "Sunlight (AM1.5G) offers 14.2 mA/cm² above the band gap of 2.02 eV, of which a film 500 nm thick on a mirror, with no reflection at its front, absorbs 13.7. With only the radiative loss of a perfect absorber with that gap, a film's efficiency would be 21.7%. That is as uncertain as the absorption near the edge.", "The shift exceeds the gap that it corrects, so the strength of the absorption near the edge is uncertain. Where that absorption is strong, the index is uncertain too, even at long wavelengths. In a magnet one shift for all transitions is crude, and those within an ion's own shell, which colour many such crystals, are missing. Local fields would lower the index and the absorption most for light polarised perpendicular to its layers. In our tests on four layered semiconductors, that index less the one within the layers was 0.2 to 0.6 too high, so a large birefringence may be half the real one, and a small one many times too small or of the wrong sign. With Pu, spin–orbit coupling could lower the edge by anything from almost nothing to about 1.2 eV, and no value from this spectrum is corrected for that. If p, d or f levels of Pu and I form a band edge, spin–orbit coupling mixes them, which can brighten a weak or forbidden transition, though not one that parity forbids, and can shrink the spread between polarisations. r²SCAN+rVV10 misplaces the f levels of La and Pu, so the transitions from or to them are unreliable.", "The remaining notes are on the crystal's structure and ground state.", "The ground state's moments on plutonium are the spins alone, without the orbital moments that spin–orbit coupling brings. The real moments on plutonium, and their order, may be quite different, or they may vanish.", "The ground state's band edges weren't searched for again with spin–orbit coupling, so its gap with that may be too wide."]}, "run_times": {"this_property": ["HSE06 single point with band energies, 2 runs (24 atoms, 15 k-points, bands at 10 k-points, spin-polarised): 31 min each on 32 vCPUs (Intel Xeon).", "PBEsol+U single point, 2 runs (24 atoms, 4 k-points, spin-polarised): 30 to 63 s each on 4 vCPUs (Intel Xeon).", "PBEsol+U single point (24 atoms, 4 k-points, spin-polarised): 1.9 min on 16 vCPUs (Intel Xeon).", "PBEsol+U search for the lowest filling of the orbitals (24 atoms, 4 k-points, spin-polarised, light settings): 5.3 min on 4 vCPUs (Intel Xeon).", "r²SCAN+rVV10 single point with independent-particle optics, 2 runs (24 atoms, 60 k-points, spin-polarised): 3.7 min (1 k-point for the optics, 134 empty bands) and 81 min (224 empty bands, k·p interpolation between the k-points) on 16 vCPUs (Intel Xeon).", "Together these used 57 vCPU-hours."]}}